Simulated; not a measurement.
{"formula": "CeAc2CrO6", "space_group": "Fm-3m", "property": "magnetic ground state among collinear orders", "method": {"name": "r²SCAN+U (U = 1 eV on Ce and 1 eV on Cr)", "program": "dft", "known_error": "On oxides and halides with a U in our tests, it told rightly whether a magnet has a net moment or is an antiferromagnet in 158 of 184, missed measured ordered moments by 0.3 μB on average, and gave an order to 10 of 11 that really have none."}, "notes": ["The moments are spins alone, and a site's is that within a sphere whose radius is about 0.4 of its atom's shortest bond.", "The values with spin–orbit coupling rest on a further run, with no atom moved and the spins started along c. All the others leave it out. A small change in Ce's spin doesn't show that the coupling matters little."], "caution": "Some of these results are doubtful; see the notes after them.", "values": {"magnetic_order": "antiferromagnetic", "kind_of_order_is_decided_in_this_method": true, "net_moment_μB_per_formula_unit": 0.0, "site_moments_μB": {"Ce": [0.85, -0.85], "Cr": [2.34, -2.34]}, "with_spin_orbit": {"sizes_of_spin_moments_μB": {"Ce": 0.83, "Cr": 2.34}}, "without_it_on_the_same_k_points": {"sizes_of_spin_moments_μB": {"Ce": 0.84, "Cr": 2.34}}, "list_of_orders": [{"order": "the ground state's order (spins opposed in 2/3 of the Cr–Cr pairs at 5.94 Å and 1/3 of the Ce–Cr pairs at 4.20 Å)", "energy_meV_per_magnetic_atom": -5.1}, {"order": "spins opposed in 2/3 of the Cr–Cr pairs at 5.94 Å and 2/3 of the Ce–Cr pairs at 4.20 Å", "energy_meV_per_magnetic_atom": -4.8}, {"order": "spins opposed in half of the Cr–Cr pairs at 5.94 Å and half of the Ce–Cr pairs at 4.20 Å", "energy_meV_per_magnetic_atom": -3.8}, {"order": "parallel spins", "energy_meV_per_magnetic_atom": 0}, {"order": "Ce opposed to Cr (spins opposed in none of the Cr–Cr pairs at 5.94 Å and all of the Ce–Cr pairs at 4.20 Å)", "energy_meV_per_magnetic_atom": 2.1}]}, "structure": {"cell": {"a": 8.399}, "sites": [["Ce", "4a", 0, 0, 0], ["Cr", "4b", 0.5, 0.5, 0.5], ["Ac", "8c", 0.25, 0.25, 0.25], ["O", "24e", 0.2681, 0, 0]], "relaxed_in": "r²SCAN+U (U = 1 eV on Ce and 1 eV on Cr)", "starting_structure": "a calculated one from the Alexandria database"}, "ground_state": {"method": "r²SCAN+U", "program": "dft", "energy_above_hull_meV_per_atom": 243}, "notes_on_the_results": {"notes": ["By their coarse meshes of k-points, the list's energies can be several meV off.", "Cr spins are opposed in 2/3 of the Cr–Cr pairs at 5.94 Å and in none at 8.40 Å. Ce spins are opposed in 2/3 of the Ce–Ce pairs at 5.94 Å and in none at 8.40 Å. The spins form alternating (100) layers, 4.2 Å apart.", "This is the lowest state found from six collinear starts. The list's distances and energies, per Ce or Cr atom, are from rougher runs with fewer k-points, on the structure relaxed from parallel spins. With the full k-points, and relaxed only where that promised a gain, this state lies 5.0 meV per Ce or Cr atom below parallel spins. Relaxing this order promised next to no gain, so its structure is the one to which the parallel start relaxed. The list leaves out the state without moments, which lies at +1485.", "The electrons with a U may settle in several states, and this is the lowest that a search found in this cell. The moment on Ce is the spin alone, without the orbital moment, which opposes the spin and is usually larger. A run that starts from free atoms' orbitals, with high parallel spins, ends instead in another metallic state. That lies 70 meV per atom above the lowest state that a search of the orbitals finds, with both on a starting guess that a learned potential had relaxed and DFT hadn't.", "The crystal comes out as a metal with its U, which suits insulators: a U favours moments, and an order of charges or orbitals that would open a gap can be missed."]}}